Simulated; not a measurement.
{"formula": "Sc2TiAl3", "space_group": "P6_3/mmc", "property": "a calculation that gave no result", "of": {"calculation": "the spins' linear response", "settings": {"transition": "Néel", "functional": "r2SCAN"}}, "method": {"name": "the spins' linear response, for the crystal as relaxed in r²SCAN", "program": "dft"}, "caution": "The crystal's structure or ground state is in some doubt; see the notes after the results.", "structure": {"cell": {"a": 5.494, "c": 8.653}, "sites": [["Sc", "4f", "1/3", "2/3", 0.051], ["Ti", "2a", 0, 0, 0], ["Al", "6h", 0.8289, 0.6578, 0.25]], "relaxed_in": "r²SCAN", "starting_structure": "a calculated one from the Alexandria database"}, "ground_state": {"method": "r²SCAN", "program": "dft", "energy_above_hull_meV_per_atom": 42, "magnetic_order": "antiferromagnetic"}, "notes_on_the_results": {"notes": ["The calculation in r²SCAN gave no ordering temperature. The response couldn't be completed, as happens where a moment dies on the finer mesh or the state is unstable, so there are no values.", "The remaining notes are on the crystal's structure and ground state.", "DFT often gives a metal weak moments that the real one lacks, so this one's may not be real."]}, "run_times": {"this_calculation": ["r²SCAN single point (24 atoms, 54 k-points, spin-polarised, light settings): 11 s on 16 vCPUs (AMD EPYC).", "r²SCAN single point with exchange couplings, stopped by an error (24 atoms, 250 k-points, spin-polarised): 15 min on 16 vCPUs (AMD EPYC).", "Together these used 4.1 vCPU-hours."]}}